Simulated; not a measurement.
{"material": "AlN with Mg on 4.17% of the cation sites and Zr on 4.17% of the cation sites, stress-free", "series": ["AlN with 2 Mg on cation sites and 2 X on cation sites, in a cell of 48 formula units, stress-free: the element X changes", "Wurtzites with 2 Mg on cation sites and 2 Zr on cation sites, in a cell of 48 formula units, stress-free: the host changes", "AlN with 2 X on cation sites and 2 Zr on cation sites, in a cell of 48 formula units, stress-free: the element X changes", "AlN with n Mg on cation sites and n Zr on cation sites, in a cell of 48 formula units, stress-free: the number n changes"], "method": "Plane-wave PAW DFT in our DFT code, with static nuclei, in a neutral periodic cell of 48 formula units, Al44Mg2Zr2N48. Structures were searched with the learned potential PET-MAD, which also proposed the steps, and relaxed on r²SCAN+rVV10's forces at the k-point (¼, ¼, ¼). Values in r²SCAN, PBEsol and LDA are each relaxed again in that functional, on its own lattice, and HSE06's are single points on the r²SCAN+rVV10 structures. Energies, gaps and charges are taken on four k-points that include Γ, after a search for lower electronic states, which also tries spin in the main method, and in the others if the gap is narrow. A gap is between the last filled and the first empty level there, a defect's included. The smooth cutoff is centred at 570 eV, or 510 eV in HSE06. The cell's size and c/a are free, and it keeps its hexagonal or cubic shape. The cations are in one fixed quasi-random arrangement. Coordinations are Hoppe's effective ones, with their weighted bond lengths. The layered structure is the wurtzite's own cell, relaxed with each column's mean buckling held at zero, so it needn't be a minimum. Rock salt and zinc blende have a quasi-random arrangement of their own. Two cells' levels are lined up by the mean electrostatic potential at their N atoms. There is no vibrational, surface or interface energy.", "known_errors": ["The checks against measurements give mean differences, for r²SCAN+rVV10 unless another method is named. Our marks were set beforehand. A value's is in brackets, and changes between compositions or stresses have to be within 50% of their size, with 80% going the right way.", "The lattice constant a, against AlScN and GaScN films: 0.8% off on 13 values (mark 1%); the changes are 31% off; 9 of 9 go the right way. This met our marks.", "The ratio c/a, against AlScN, AlBN, GaScN and ZnMgO films: 0.9% off on 20 values (mark 1.5%); the changes are 33% off; 12 of 12 go the right way. This met our marks.", "The HSE06 gap, against AlScN, AlBN, AlYN and ZnMgO films: 12% off on 13 values (mark 10%); the changes are 39% off; 7 of 8 go the right way. This missed our marks.", "The dopant's share past which rock salt is lower than wurtzite, against where it first appears in films: 33% off on 4 values (mark 25%). This missed our marks. It's 49% against 35 to 40% in AlScN, 37% against 58% in ZnMgO, and 19% against 30% in AlCrN.", "Other dopants weren't checked, nor the effects of vacancies or strain.", "VASP's r²SCAN+rVV10 differs by 1% on 7 energies (of 339 meV per formula unit on average).", "In undoped crystals, on 33 energies (of 350 meV per formula unit on average), the differences from the RPA are 3% for r²SCAN+rVV10, 5% for r²SCAN, 9% for PBEsol, 6% for LDA and 4% for HSE06.", "A doped cell's stress-free phases are searched twice, the second time harder. So a lower form may remain.", "Another quasi-random arrangement of the dopants changed 36 energies between phases by 5% on average, and 27 meV per formula unit at most."], "energy_over_the_wurtzite_phase_meV_per_formula_unit": {"layered hexagonal (held flat)": {"r²SCAN+rVV10": 182.7, "r²SCAN": 192.7, "PBEsol": 148.9, "LDA": 144.7, "HSE06": 180.0, "methods_agree_on_the_sign": "yes"}, "rock salt": {"r²SCAN+rVV10": 272.5, "r²SCAN": 314.3, "PBEsol": 181.5, "LDA": 167.0, "HSE06": 263.5, "methods_agree_on_the_sign": "yes"}, "zinc blende": {"r²SCAN+rVV10": 66.5, "r²SCAN": 66.6, "PBEsol": 61.9, "LDA": 63.1, "HSE06": 71.2, "methods_agree_on_the_sign": "yes"}}, "lowest_of_these": {"r²SCAN+rVV10": "wurtzite", "r²SCAN": "wurtzite", "PBEsol": "wurtzite", "LDA": "wurtzite", "HSE06": "wurtzite"}, "changes": {"from": "AlN, stress-free", "the layered hexagonal (held flat) phase's energy over the wurtzite phase's, in meV per formula unit": {"r²SCAN+rVV10": -34.7, "r²SCAN": -34.7, "PBEsol": -35.8, "LDA": -36.5, "HSE06": -35.9, "methods_agree_on_the_sign": "yes"}, "the rock salt phase's energy over the wurtzite phase's, in meV per formula unit": {"r²SCAN+rVV10": -28.4, "r²SCAN": -27.9, "PBEsol": -27.2, "LDA": -27.0, "HSE06": -26.9, "methods_agree_on_the_sign": "yes"}, "the zinc blende phase's energy over the wurtzite phase's, in meV per formula unit": {"r²SCAN+rVV10": 18.6, "r²SCAN": 18.3, "PBEsol": 17.4, "LDA": 18.0, "HSE06": 18.9, "methods_agree_on_the_sign": "yes"}, "the wurtzite phase's gap, in eV": {"r²SCAN+rVV10": -0.74, "r²SCAN": -0.73, "PBEsol": -0.48, "LDA": -0.79, "HSE06": -0.63, "methods_agree_on_the_sign": "yes"}, "the wurtzite phase's last filled and first empty levels, in eV": {"HSE06": [0.2, -0.43]}}, "phases": {"wurtzite": {"search": "PET-MAD relaxed 51 starts, of which 51 kept this phase, and r²SCAN+rVV10 refined 2.", "r²SCAN+rVV10": {"a_A": 3.138, "c_A": 4.992, "c_over_a": 1.591, "mean_u": 0.3835, "least_and_most_buckling_of_a_column_A": [0.48, 0.62], "volume_per_cation_site_A3": 21.28, "by_element": {"Al": {"coordination": 4.0, "bond_A": 1.893, "bader_charge_e": 2.5}, "Mg": {"coordination": 4.0, "bond_A": 2.042, "bader_charge_e": 1.69}, "Zr": {"coordination": 4.0, "bond_A": 2.049, "bader_charge_e": 2.31}, "N": {"coordination": 3.9, "bond_A": 1.901, "bader_charge_e": -2.46}}}, "r²SCAN": {"a_A": 3.141, "c_A": 5.0}, "PBEsol": {"a_A": 3.147, "c_A": 4.999}, "LDA": {"a_A": 3.122, "c_A": 4.959}, "gap_eV": {"r²SCAN+rVV10": 4.15, "r²SCAN": 4.17, "PBEsol": 3.63, "LDA": 3.63, "HSE06": 5.0}}, "layered hexagonal (held flat)": {"r²SCAN+rVV10": {"a_A": 3.321, "c_A": 4.178, "c_over_a": 1.258, "mean_u": 0.5, "least_and_most_buckling_of_a_column_A": [0.0, 0.0], "volume_per_cation_site_A3": 19.95, "by_element": {"Al": {"coordination": 4.6, "bond_A": 1.95, "bader_charge_e": 2.52}, "Mg": {"coordination": 4.9, "bond_A": 2.076, "bader_charge_e": 1.71}, "Zr": {"coordination": 4.9, "bond_A": 2.087, "bader_charge_e": 2.32}, "N": {"coordination": 4.6, "bond_A": 1.958, "bader_charge_e": -2.48}}}, "r²SCAN": {"a_A": 3.325, "c_A": 4.184}, "PBEsol": {"a_A": 3.332, "c_A": 4.181}, "LDA": {"a_A": 3.307, "c_A": 4.141}, "gap_eV": {"r²SCAN+rVV10": 3.14, "r²SCAN": 3.15, "PBEsol": 2.7, "LDA": 2.7, "HSE06": 3.95}, "last_filled_and_first_empty_levels'_shifts_from_the_wurtzite_phase_eV": {"HSE06": [1.06, 0.01]}}, "rock salt": {"search": "PET-MAD relaxed 51 starts, of which 51 kept this phase, and r²SCAN+rVV10 refined 2.", "r²SCAN+rVV10": {"a_A": 4.081, "volume_per_cation_site_A3": 16.99, "by_element": {"Al": {"coordination": 5.9, "bond_A": 2.028, "bader_charge_e": 2.54}, "Zr": {"coordination": 6.0, "bond_A": 2.134, "bader_charge_e": 2.38}, "Mg": {"coordination": 6.0, "bond_A": 2.122, "bader_charge_e": 1.71}, "N": {"coordination": 5.9, "bond_A": 2.035, "bader_charge_e": -2.5}}}, "r²SCAN": {"a_A": 4.085}, "PBEsol": {"a_A": 4.09}, "LDA": {"a_A": 4.056}, "gap_eV": {"r²SCAN+rVV10": 3.11, "r²SCAN": 3.13, "PBEsol": 2.58, "LDA": 2.58, "HSE06": 3.88}, "last_filled_and_first_empty_levels'_shifts_from_the_wurtzite_phase_eV": {"HSE06": [0.76, -0.37]}}, "zinc blende": {"search": "PET-MAD relaxed 51 starts, of which 51 kept this phase, and r²SCAN+rVV10 refined 2.", "r²SCAN+rVV10": {"a_A": 4.405, "volume_per_cation_site_A3": 21.36, "by_element": {"Al": {"coordination": 4.0, "bond_A": 1.895, "bader_charge_e": 2.49}, "Zr": {"coordination": 4.0, "bond_A": 2.046, "bader_charge_e": 2.27}, "Mg": {"coordination": 3.9, "bond_A": 2.035, "bader_charge_e": 1.69}, "N": {"coordination": 3.9, "bond_A": 1.903, "bader_charge_e": -2.45}}}, "r²SCAN": {"a_A": 4.41}, "PBEsol": {"a_A": 4.415}, "LDA": {"a_A": 4.38}, "gap_eV": {"r²SCAN+rVV10": 2.76, "r²SCAN": 2.8, "PBEsol": 2.2, "LDA": 2.22, "HSE06": 3.44}, "last_filled_and_first_empty_levels'_shifts_from_the_wurtzite_phase_eV": {"HSE06": [0.53, -1.03]}}}, "r²SCAN+rVV10_structure_of_the_wurtzite_phase": {"cell_A": [[9.413, 0.0, 0.0], [0.0, 10.869, 0.0], [0.0, 0.0, 9.984]], "fractional_positions": {"Al": "0.0002 0.0014 0.9996; 0.1665 0.2493 0.9989; 0.0012 0.1663 0.2502; 0.1607 0.4140 0.2455; 0.9993 0.9992 0.5004; 0.1637 0.2462 0.5007; 0.0000 0.1668 0.7496; 0.1637 0.4159 0.7539; 0.9987 0.5002 0.9994; 0.1649 0.7509 0.9996; 0.0049 0.6667 0.2517; 0.1644 0.9181 0.2503; 0.9939 0.4991 0.5029; 0.1619 0.7564 0.5015; 0.0008 0.6660 0.7500; 0.1664 0.9183 0.7519; 0.3322 0.0012 0.9986; 0.4997 0.2482 0.0004; 0.3314 0.1682 0.2505; 0.5030 0.4078 0.2440; 0.5033 0.2432 0.5006; 0.3342 0.1640 0.7499; 0.3334 0.4998 0.0039; 0.4962 0.7532 0.9938; 0.3276 0.6727 0.2470; 0.4980 0.9229 0.2508; 0.5019 0.7574 0.5061; 0.3300 0.6696 0.7528; 0.4988 0.9197 0.7514; 0.6674 0.0005 0.9993; 0.8337 0.2485 0.9992; 0.6681 0.1643 0.2498; 0.8372 0.4106 0.2511; 0.6689 0.9984 0.5004; 0.8334 0.2476 0.5006; 0.6660 0.1646 0.7490; 0.8344 0.4156 0.7507; 0.6670 0.4952 0.9957; 0.8382 0.7532 0.9947; 0.8374 0.9225 0.2513; 0.6745 0.4968 0.5073; 0.8364 0.7522 0.5056; 0.6687 0.6669 0.7522; 0.8345 0.9186 0.7503", "Mg": "0.3326 0.0018 0.4984; 0.5011 0.4132 0.7535", "Zr": "0.3331 0.4984 0.4910; 0.6666 0.6682 0.2438", "N": "0.0006 0.0029 0.1892; 0.1650 0.2503 0.1885; 0.9984 0.1647 0.4410; 0.1493 0.4109 0.4355; 0.9999 0.0009 0.6917; 0.1663 0.2508 0.6921; 0.0001 0.1670 0.9400; 0.1662 0.4174 0.9452; 0.9975 0.5015 0.1903; 0.1644 0.7509 0.1893; 0.9989 0.6645 0.4429; 0.1537 0.9135 0.4362; 0.9999 0.4994 0.6927; 0.1647 0.7518 0.6921; 0.0005 0.6659 0.9401; 0.1648 0.9162 0.9436; 0.3309 0.0019 0.1918; 0.5010 0.2439 0.1906; 0.3320 0.1816 0.4364; 0.5182 0.4101 0.4365; 0.3316 0.9982 0.7038; 0.5004 0.2376 0.6872; 0.3326 0.1677 0.9423; 0.4979 0.4160 0.9580; 0.3330 0.5009 0.2030; 0.4868 0.7578 0.1840; 0.3337 0.6819 0.4376; 0.5130 0.9131 0.4366; 0.3213 0.5061 0.6935; 0.4998 0.7501 0.6964; 0.3313 0.6664 0.9434; 0.5009 0.9184 0.9423; 0.6685 0.9987 0.1896; 0.8348 0.2474 0.1905; 0.6702 0.1633 0.4396; 0.8342 0.4142 0.4408; 0.6683 0.9978 0.6916; 0.8333 0.2494 0.6911; 0.6672 0.1664 0.9408; 0.8347 0.4150 0.9412; 0.6705 0.4878 0.1876; 0.8476 0.7577 0.1867; 0.6675 0.6656 0.4511; 0.8342 0.9153 0.4415; 0.6780 0.5052 0.6929; 0.8350 0.7517 0.6951; 0.6674 0.6671 0.9495; 0.8341 0.9183 0.9405"}}, "run_times": ["one phase's search with PET-MAD, and its r²SCAN+rVV10 relaxations in our DFT code (96 atoms): 138 s on 4 vCPUs (AMD EPYC).", "one phase's search with PET-MAD, and its r²SCAN+rVV10 relaxations in our DFT code, 5 runs (96 atoms): 133 to 185 s each on 8 vCPUs (AMD EPYC).", "one route's r²SCAN+rVV10 relaxations and elastic bands in our DFT code, with starts and steps from PET-MAD (96 atoms): 665 s on 8 vCPUs (AMD EPYC).", "r²SCAN+rVV10 single points in our DFT code, with a search for lower electronic states and Bader charges (96 atoms): 699 s on 16 vCPUs (Intel Xeon).", "the phases, bands and saddle relaxed again in r²SCAN, in our DFT code, with steps from PET-MAD (96 atoms): 526 s on 8 vCPUs (AMD EPYC).", "r²SCAN single points in our DFT code, with a search for lower electronic states (96 atoms): 95 s on 16 vCPUs (AMD EPYC).", "the phases, bands and saddle relaxed again in PBEsol, in our DFT code, with steps from PET-MAD (96 atoms): 533 s on 8 vCPUs (AMD EPYC).", "PBEsol single points in our DFT code, with a search for lower electronic states (96 atoms): 48 s on 16 vCPUs (AMD EPYC).", "the phases, bands and saddle relaxed again in LDA, in our DFT code, with steps from PET-MAD (96 atoms): 301 s on 8 vCPUs (AMD EPYC).", "LDA single points in our DFT code, with a search for lower electronic states (96 atoms): 57 s on 16 vCPUs (Intel Xeon).", "HSE06 single points in our DFT code, with a search for lower electronic states (96 atoms): 28 s on one H200."]}